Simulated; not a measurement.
{"formula": "Sr2(VO)3(SeO3)5", "space_group": "Pnma", "property": "relaxed structure and ground state", "method": {"name": "PBE", "program": "dft", "in_general": "The crystal is relaxed with density functional theory in a plane-wave PAW code, using PBE, a GGA functional, with spin. DFT starts from a learned potential's guess (PET-MAD or PET-OMat) where that lies near the starting structure, and from the starting structure too where the guess goes far. A few collinear magnetic orders are tried wherever a moment survives, and the relaxation keeps the starting symmetry unless such an order lowers it. All this is at 0 K, for perfectly ordered crystals, without zero-point energy, spin–orbit coupling, a Hubbard U or long-range dispersion forces."}, "values": {"volume_Å3_per_atom": 15.29, "density_g_per_cm3": 3.92, "formation_energy_eV_per_atom": -1.674, "band_gap_eV": 1.23, "least_direct_gap_eV": 1.23, "magnetic_order": "antiferromagnetic", "net_spin_moment_μB_per_formula_unit": 0.0, "largest_atomic_spin_moment_μB": 0.66}, "structure": {"cell": {"a": 17.237, "b": 10.795, "c": 9.201}, "sites": [["Sr", "4c", 0.1911, 0.25, 0.1046], ["Sr", "4c", 0.2842, 0.25, 0.6322], ["V", "4c", 0.4816, 0.25, 0.5221], ["V", "8d", 0.1592, 0.5074, 0.4613], ["Se", "4c", 0.0644, 0.25, 0.5967], ["Se", "8d", 0.0488, 0.02, 0.1771], ["Se", "8d", 0.1868, 0.5174, 0.81], ["O", "4c", 0.0454, 0.25, 0.775], ["O", "4c", 0.44, 0.25, 0.365], ["O", "8d", 0.0623, 0.1148, 0.0244], ["O", "8d", 0.0865, 0.6004, 0.4543], ["O", "8d", 0.0888, 0.6183, 0.1152], ["O", "8d", 0.1246, 0.084, 0.2742], ["O", "8d", 0.1335, 0.1293, 0.5936], ["O", "8d", 0.2167, 0.5682, 0.637], ["O", "8d", 0.2384, 0.6194, 0.9117], ["O", "8d", 0.2517, 0.1057, 0.8485]], "relaxed_in": "PBE", "starting_structure": "a measured one from the Crystallography Open Database", "before_relaxation": {"space_group": "Pnma", "cell": {"a": 16.921, "b": 10.644, "c": 9.059}, "sites": [["Sr", "4c", 0.191, 0.25, 0.1143], ["Sr", "4c", 0.2824, 0.25, 0.6449], ["V", "4c", 0.4794, 0.25, 0.5207], ["V", "8d", 0.1593, 0.5076, 0.4694], ["Se", "4c", 0.0628, 0.25, 0.6036], ["Se", "8d", 0.0471, 0.0187, 0.1825], ["Se", "8d", 0.1854, 0.5195, 0.8214], ["O", "4c", 0.044, 0.25, 0.7813], ["O", "4c", 0.4323, 0.25, 0.368], ["O", "8d", 0.0604, 0.1154, 0.0331], ["O", "8d", 0.0889, 0.6065, 0.4646], ["O", "8d", 0.0898, 0.6157, 0.1191], ["O", "8d", 0.1215, 0.0827, 0.2831], ["O", "8d", 0.1302, 0.1305, 0.6005], ["O", "8d", 0.2172, 0.5653, 0.6505], ["O", "8d", 0.2394, 0.6199, 0.9219], ["O", "8d", 0.2482, 0.1059, 0.8604]]}}, "measured": ["The calculation began from the structure of COD 4317369 (Zhang et al., Inorganic Chemistry, 2010, doi:10.1021/ic1020737)."], "notes_on_the_results": {"notes": ["Relaxed Sr₂(VO)₃(SeO₃)₅: space group Pnma, 112 atoms in the primitive cell, 15.29 Å³ per atom, 3.92 g/cm³", "Neighbours: Sr1 has 8 O at 2.54 to 3.01 Å [distorted SrO₈ cube; 2 more O at 3.38 Å]. Sr2 has 8 O at 2.50 to 2.93 Å [distorted SrO₈ cube]. V1 and V2 have 6 O (1 at 1.61 and 5 at 1.96 to 2.28 Å) [VO₆ octahedron, uneven bonds, angles 69 to 109°]. Se1, Se2 and Se3 have 3 O at 1.67 to 1.77 Å [SeO₃ trigonal pyramid]. O1 has 1 Se at 1.67 Å and 1 V at 2.17 Å (Se–O–V 161°). O2 and O4 have 1 V at 1.61 Å. O3, O5, O6 and O7 have 1 Se at 1.73 to 1.77 Å, 1 V at 1.96 to 2.07 Å (Se–O–V 117 to 136°) and 1 Sr at 2.62 to 2.93 Å. O8 has 1 Se at 1.76 Å, 1 V at 2.01 Å (Se–O–V 119°) and 1 Sr at 2.54 Å. O9 has 1 Se at 1.70 Å, 1 V at 2.28 Å and 1 Sr at 2.50 Å. O10 has 1 Se at 1.77 Å, 1 V at 2.14 Å (Se–O–V 100°) and 2 Sr at 2.59 and 3.01 Å. The shortest Sr–V distance is 3.55 Å.", "Formation energy: −1.674 eV per atom, from fcc Sr (space group Fm-3m), bcc V (space group Im-3m), trigonal Se (space group P3_121) and O₂ molecules.", "Magnetism: antiferromagnetic, with no net moment. Spins are opposed in all of the V2–V2 pairs at 5.24 Å and in half of the V1–V2 pairs at 5.39 Å. The moments within atomic spheres, whose radii are about 0.4 of each atom's shortest bond and so grow with it, are V1 ±0.66, V2 ±0.65, O2 ±0.08, O4 ±0.08 μB. A doubled cell would be over our limit of 160 atoms, so spins that are one cell apart were parallel in every start.", "This is the lowest state found from 52 collinear starts. On the structure relaxed from parallel spins, rougher runs with fewer k-points give the states these energies in meV per V, by the share of pairs that are opposed: this order (all of V2–V2 at 5.24 Å, half of V1–V2 at 5.39 Å and all of V2–V2 at 5.54 Å), −3.2; all of V2–V2 at 5.24 Å, half of V1–V2 at 5.39 Å and none of V2–V2 at 5.54 Å, −3.1; half of V2–V2 at 5.24 Å, 3/4 of V1–V2 at 5.39 Å and half of V2–V2 at 5.54 Å, −3.0; parallel, 0. With the full k-points, and relaxed only where that promised a gain, this state lies 3.2 meV per V below parallel spins. Relaxing this order promised next to no gain, so its structure is the one to which the parallel start relaxed. The list leaves out further states, from −2.8 up.", "Band gap (PBE): 1.23 eV, direct, at Γ. The valence bands are as high at the zone-boundary point k = (0, 0, 0.5), to within 0.01 eV. Here k is in the reciprocal axes of the conventional cell."]}, "run_times": {"this_calculation": ["The learned potential PET-OMat, first guess at the structure, which DFT may not use (112 atoms): 34 s on 4 vCPUs (AMD EPYC).", "PBE single point, 56 runs (112 atoms, spin-polarised): from 18 s (4 k-points, light settings) to 5.1 min (24 k-points) on 16 vCPUs, summing to 47 min.", "PBE single point (112 atoms, 4 k-points, light settings): 35 s on 4 vCPUs (AMD EPYC).", "PBE relaxation (112 atoms, 8 k-points, spin-polarised, 9 steps): 3.1 min on 16 vCPUs (Intel Xeon).", "PBE single point with band energies, 2 runs (112 atoms, 24 k-points, spin-polarised): 9.4 min (bands at 38 k-points) and 14 min (bands at 35 k-points) on 16 vCPUs.", "Together these used 19 vCPU-hours."]}}